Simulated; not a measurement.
{"formula": "Zr2Ru3Sb2", "space_group": "R3m", "property": "electric field gradients and quadrupole couplings", "method": {"name": "r²SCAN", "program": "dft", "known_error": "In our tests on 74 crystals, 83 quadrupole couplings of various elements lay typically 10% from the measured ones, and within 25% four times in five, though small ones can be far off."}, "notes": ["The gradients are for atoms at rest. Vzz is the tensor's principal value of largest size. A coupling is the size of eQVzz/h, for the isotope's tabulated quadrupole moment Q (Stone, IAEA, INDC(NDS)-0833, 2021). A site's number counts its element's sites in the structure's order.", "Spin–orbit coupling is left out, which can move the gradients at and beside Sb. In our tests it moved some heavy elements' by next to nothing, and Bi's in Bi₂Se₃ by over half."], "caution": "The crystal's structure or ground state is in some doubt; see the notes after the results.", "structure": {"cell": {"a": 4.504, "c": 21.958}, "sites": [["Zr", "3a", 0, 0, 0], ["Zr", "3a", 0, 0, 0.4922], ["Ru", "3a", 0, 0, 0.1245], ["Ru", "3a", 0, 0, 0.6185], ["Ru", "3a", 0, 0, 0.8729], ["Sb", "3a", 0, 0, 0.2511], ["Sb", "3a", 0, 0, 0.7433]], "relaxed_in": "r²SCAN", "starting_structure": "a calculated one from the Open Quantum Materials Database"}, "values": {"sites": {"Zr1": {"Vzz_1e21_V_per_m2": -9.94, "asymmetry": 0.0, "isotope": "91Zr", "quadrupole_coupling_size_MHz": 42.3, "highest_NQR_line_MHz": 12.7}, "Zr2": {"Vzz_1e21_V_per_m2": 8.67, "asymmetry": 0.0, "isotope": "91Zr", "quadrupole_coupling_size_MHz": 36.9, "highest_NQR_line_MHz": 11.1}, "Ru1": {"Vzz_1e21_V_per_m2": 4.35, "asymmetry": 0.0, "isotope": "101Ru", "quadrupole_coupling_size_MHz": 48.3, "highest_NQR_line_MHz": 14.5}, "Ru2": {"Vzz_1e21_V_per_m2": -2.05, "asymmetry": 0.0, "isotope": "101Ru", "quadrupole_coupling_size_MHz": 22.8, "highest_NQR_line_MHz": 6.83}, "Ru3": {"Vzz_1e21_V_per_m2": -1.03, "asymmetry": 0.0, "isotope": "101Ru", "quadrupole_coupling_size_MHz": 11.5, "highest_NQR_line_MHz": 3.45}, "Sb1": {"Vzz_1e21_V_per_m2": 6.45, "asymmetry": 0.0, "Vzz_axis": "along c (towards a neighbouring Ru)", "isotope": "121Sb", "quadrupole_coupling_size_MHz": 84.7, "highest_NQR_line_MHz": 25.4}, "Sb2": {"Vzz_1e21_V_per_m2": -1.89, "asymmetry": 0.0, "Vzz_axis": "along c (towards a neighbouring Ru)", "isotope": "121Sb", "quadrupole_coupling_size_MHz": 24.8, "highest_NQR_line_MHz": 7.44}}}, "ground_state": {"method": "r²SCAN", "program": "dft", "energy_above_hull_meV_per_atom": 0, "magnetic_order": "none"}, "notes_on_the_results": {"notes": ["By Löwdin's projections, Sb1's p orbital along the axis of Vzz holds 1.11 electrons, and the two across it 1.14 each on average; Sb2's p orbital along the axis of Vzz holds 1.18 electrons, and the two across it 1.18 each on average. These counts move charge from anions to cations, so they compare only between sites with like neighbours, and to about 0.03 electron. In our tests an imbalance of under 0.2 electron followed the gradient poorly.", "The remaining notes are on the crystal's structure and ground state.", "Without spin–orbit coupling, a narrow gap in r²SCAN of a compound of Sb, Te, Hg or Tl can be too wide as well as too narrow."]}, "run_times": {"this_property": ["r²SCAN single point with electric field gradients (7 atoms, 320 k-points): 9 s on 4 vCPUs (AMD EPYC).", "r²SCAN single point (7 atoms, 320 k-points): 18 s on 4 vCPUs (AMD EPYC).", "Together these used 1.8 vCPU-minutes."]}}